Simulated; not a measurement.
{"formula": "Cs2MgGeBr6", "space_group": "Fm-3m", "property": "band gap", "method": {"name": "HSE06, without phonons or spin–orbit coupling, but for the values that name the coupling", "program": "dft", "known_error": "In our tests on 31 oxides and halides of Zn, Cd, Ga, In, Ge, Sn or Sb, HSE06's gap was nearly always narrower than the measured one, by 0.55 eV on average."}, "values": {"band_gap_eV": 3.12, "gap_type": "indirect", "valence_top_at": "W", "conduction_bottom_at": "L", "least_direct_gap_eV": 3.57, "least_direct_gap_at": "L", "band_gap_with_spin_orbit_eV": 3.09}, "structure": {"cell": {"a": 10.871}, "sites": [["Cs", "8c", 0.25, 0.25, 0.25], ["Mg", "4a", 0, 0, 0], ["Ge", "4b", 0.5, 0.5, 0.5], ["Br", "24e", 0.2453, 0, 0]], "relaxed_in": "r²SCAN+rVV10", "starting_structure": "a calculated one from the Alexandria database"}, "ground_state": {"method": "r²SCAN+rVV10", "program": "dft", "energy_above_hull_meV_per_atom": 34, "band_gap_eV": 2.71, "magnetic_order": "none"}, "notes_on_the_results": {"notes": ["The gap with spin–orbit coupling is HSE06's, less the 0.03 eV that the coupling takes from the gap in r²SCAN on this structure."]}, "run_times": {"this_property": ["HSE06 single point with band energies (10 atoms, 3×3×3 k-mesh, bands at 3 k-points): 18 s on 16 vCPUs (Intel Xeon).", "r²SCAN single point, 2 runs (10 atoms): 7 s (3×3×3 k-mesh) and 7 s (5×5×5 k-mesh) on 4 vCPUs (Intel Xeon).", "r²SCAN single point with band energies, 2 runs (10 atoms, 3×3×3 k-mesh): 6 s (bands at 13 k-points) and 8 s (bands at 22 k-points) on 4 vCPUs (Intel Xeon).", "r²SCAN+SOC single point with band energies (10 atoms, 3×3×3 k-mesh, with a search for the band edges over many further k-points): 6 s on 16 vCPUs (Intel Xeon).", "Together these used 8.3 vCPU-minutes.", "Of these, the runs added for a study of the band edges with spin–orbit coupling (methods run: r²SCAN, r²SCAN+SOC) used 3.5 vCPU-minutes.", "A calculation may also rest on runs that weren't added for it."]}}